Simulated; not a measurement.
{"formula": "CaPb5Te6", "space_group": "C2/m", "property": "Bader charges", "method": {"name": "r²SCAN+rVV10, with Bader's analysis of the density", "program": "our DFT code", "known_error": "In our tests on over 100 crystals, our DFT code's and VASP's mean charges of an element differed by 0.01 e in the median, and by about 0.3 e at most, in perchlorates, where our DFT code's match a calculation with all the electrons."}, "notes": ["A Bader charge is not an oxidation state: in a salt it's usually smaller, and in an alloy it also counts how the atoms share the space.", "Our own script averages the atoms' charges, and gives any maximum of the density on a bond between two like atoms of a non-metal or metalloid to those atoms.", "The values leave out spin–orbit coupling.", "The remaining notes are on the crystal's structure and ground state.", "Without spin–orbit coupling, the gap in r²SCAN+rVV10 of a compound of Pb, Bi or Po can be far wider than the real one, as it is in PbTe and Bi₂Te₃.", "With spin–orbit coupling a gap in r²SCAN+rVV10 is usually too narrow, so it needn't be nearer the real one than the gap without."], "values": {"mean_charges_e": {"Ca": 1.46, "Pb": 0.78, "Te": -0.9}, "mean_basin_volumes_Å3": {"Ca": 15.2, "Pb": 27.5, "Te": 42.4}}, "structure": {"cell": {"a": 7.927, "b": 13.734, "c": 7.929, "beta": 109.45}, "sites": [["Ca", "2a", 0, 0, 0], ["Pb", "2d", 0, 0.5, 0.5], ["Pb", "4g", 0, 0.333, 0], ["Pb", "4h", 0, 0.1669, 0.5], ["Te", "4i", 0.2463, 0, 0.7519], ["Te", "8j", 0.2467, 0.1645, 0.2466]], "relaxed_in": "r²SCAN+rVV10", "starting_structure": "a calculated one from the Alexandria database"}, "ground_state": {"method": "r²SCAN+rVV10", "program": "our DFT code", "energy_above_hull_meV_per_atom": 9, "magnetic_order": "none"}, "run_times": {"this_property": ["Our DFT code, r²SCAN+rVV10 single point with Bader charges (12 atoms, 96 k-points): 20 s on 16 vCPUs (Intel Xeon)."]}}